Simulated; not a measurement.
{"formula": "Tm3O4Cl", "space_group": "Cmcm", "property": "relaxed structure and formation energy", "method": {"name": "r²SCAN", "program": "our DFT code", "known_error": "On compounds of trivalent lanthanides with 4f in the core in our tests, it missed measured volumes by 1.5% and five formation enthalpies by 0.1 eV per atom on average. Its competing phases and elements may have used any of our builds. Put on one zero, their energies agreed within 0.13 meV per atom in nine of ten, but about one magnetic run in fifty ended in another state."}, "notes": ["A learned potential took the relaxation's first steps, and DFT finished it. No distortion of lower symmetry was looked for, except any that an order of spins or orbitals brings, so the crystal may be unstable against one.", "The hull is built from a list of measured and predicted phases of these elements, in the same method. Most of those were relaxed by a learned potential and then loosely by DFT, which in a few left the potential's cell as it was.", "A label such as Tm1 counts that element's sites, in the structure's order.", "The formation energy is relative to hcp Tm (taken without spin, though weak 5d moments would lower that metal by about 25 meV per atom in r²SCAN with 4f frozen), O₂ molecules and Cl₂ molecules.", "Our list of phases has no other structure of this formula, so none was compared.", "Tm is calculated as trivalent, with its 4f electrons held in the core, so their moment and levels are left out. Its PAW file is pslibrary's, regenerated with an added f projector that was set by agreement with VASP.", "Holding 4f in the core leaves false steps in formation energy from one lanthanide to the next. In our tests against measurement, and relative to La₂O₃, the sesquioxides in plain r²SCAN are bound too weakly by 0.4 eV for each Pr, 0.25 for Nd and 0.1 for Sm, and too strongly by up to 0.1 for Tb to Er and 0.2 for Tm. Gd's and Lu's, with 4f in the valence, are 0.15 and 0.2 too weak on that scale. The steps are smaller in alloys. The energy above the hull mostly cancels these steps. A frozen 4f shell overstates the lanthanides' contraction. In our r²SCAN tests against measured cells, insulators' volumes were typically 2% too large with Pr or Nd and 1 to 2% too small with Dy to Tm, against 0.5% too large with Y, La or Lu. Tm's empty 4f level may really lie below the conduction band, and narrow the gap.", "The gap in r²SCAN is usually too narrow, unless a real 4f level lies inside it."], "values": {"formation_energy_eV_per_atom": -3.807, "energy_above_hull_meV_per_atom": 22, "band_gap_eV": 4.86, "gap_is_direct": true, "least_direct_gap_eV": 4.86, "density_g_per_cm3": 7.88, "volume_Å3_per_atom": 15.97, "magnetic_order_without_4f_moments": "none", "dimensions_of_bonding": 3, "is_polar": false, "nearest_neighbours_Å": {"Tm–O": 2.11, "Tm–Cl": 3.08}, "neighbours": {"Tm1": "5 O (1 at 2.11, 2 at 2.14 and 2 at 2.21 Å)", "Tm2": "5 O at 2.16 to 2.25 Å and 2 Cl at 3.08 Å [1 more Cl at 3.81 Å]", "O1": "3 Tm (1 at 2.11 and 2 at 2.16 Å)", "O2": "4 Tm (2 at 2.14 and 2 at 2.19 Å)", "O3": "4 Tm (3 at 2.21 and 1 at 2.25 Å)", "Cl": "4 Tm at 3.08 Å"}, "shortest_distances_of_other_pairs_Å": {"Tm–Tm": 3.37}, "lowest_mixture_of_other_formulas": [{"formula": "Tm2O3", "space_group": "Ia-3", "share_of_atoms": 0.625, "formation_energy_eV_per_atom": -4.015, "structure_is_from": "the Materials Project"}, {"formula": "TmOCl", "space_group": "R-3m", "share_of_atoms": 0.375, "formation_energy_eV_per_atom": -3.519, "structure_is_from": "the Materials Project"}], "energy_above_that_mixture_meV_per_atom": 22}, "structure": {"cell": {"a": 3.952, "b": 11.377, "c": 11.369}, "sites": [["Tm", "4c", 0, 0.3762, 0.25], ["Tm", "8f", 0, 0.3192, 0.6017], ["O", "4c", 0, 0.5615, 0.25], ["O", "4c", 0, 0.8033, 0.25], ["O", "8f", 0, 0.2674, 0.0889], ["Cl", "4a", 0, 0, 0]], "relaxed_in": "r²SCAN", "before_relaxation": {"source": "a calculated one from the Open Quantum Materials Database", "space_group": "Cmcm", "cell": {"a": 3.954, "b": 11.393, "c": 11.4}, "sites": [["Tm", "4c", 0, 0.3762, 0.25], ["Tm", "8f", 0, 0.3195, 0.6016], ["O", "4c", 0, 0.5614, 0.25], ["O", "4c", 0, 0.8032, 0.25], ["O", "8f", 0, 0.268, 0.0888], ["Cl", "4a", 0, 0, 0]]}}, "notes_on_the_results": {"notes": ["Through its 5 O, Tm1 shares edges with 4 Tm, and corners with 6 Tm (Tm–O–Tm 129 to 134°). Through its 5 O and 2 Cl, Tm2 shares edges with 8 Tm, and corners with 4 Tm.", "The relaxed crystal is itself among the listed phases, one from OQMD.", "No moments survive from a start with parallel spins.", "The band gap is direct, at Γ."]}, "run_times": {"relaxation_and_ground_state": ["The learned potential PET-OMat, first guess at the structure, which DFT may not use (16 atoms): 9 s on 4 vCPUs (Intel Xeon).", "Our DFT code, r²SCAN single point, 2 runs (16 atoms): 18 s (40 k-points, spin-polarised) and 30 s (180 k-points) on 4 vCPUs (Intel Xeon).", "Our DFT code, r²SCAN relaxation (16 atoms, 40 k-points, 5 steps): 19 s on 4 vCPUs (Intel Xeon).", "Our DFT code, r²SCAN single point with band energies (16 atoms, 40 k-points, bands at 66 k-points): 8 s on 16 vCPUs (Intel Xeon).", "Our DFT code, r²SCAN single point with band energies (16 atoms, 40 k-points, bands at 4 k-points): 15 s on 4 vCPUs (Intel Xeon).", "Together these used 8.2 vCPU-minutes."]}}